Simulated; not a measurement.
{"formula": "SrCa8Sb6", "space_group": "R-3", "property": "Seebeck coefficient against doping and temperature", "of": {"carriers": "holes"}, "method": {"name": "Boltzmann equation at a constant relaxation time, on r²SCAN's bands with spin–orbit coupling and without rVV10", "program": "The DFT code and BoltzTraP2 26.3.1", "known_error": "In our only tests with gaps over 1 eV in r²SCAN, on three oxides and TiCoSb, whose gaps reach 2.2 eV, it fell short of all 14 measured coefficients, typically by a third."}, "notes": ["BoltzTraP2 interpolated the bands from 205 k-points that symmetry leaves distinct, and misses further points near the edges by about 3 meV.", "Each mass is that of one parabolic band with as many holes and the same conductivity or Seebeck coefficient.", "The values without an axis are for grains of all orientations side by side.", "While one sign of carrier conducts, the coefficient depends on how the relaxation time changes with energy, and not on its length. The second set of values has scattering in proportion to the density of states, which in doped crystals missed measurements by more, nearly always falling short, and sometimes had the wrong sign.", "The highest power factor is sought among the dopings of 10¹⁷ to 10²¹ per cm³ that give the coefficient the carriers' own sign, and leave the Fermi level within 0.5 eV of the gap.", "Doping only moves the Fermi level in the static crystal's bands, which is crude at 10²¹ per cm³. Phonon drag and polarons are left out, and whether the crystal can be so doped or so heated isn't calculated.", "The remaining notes are on the crystal's structure and ground state.", "The gap in r²SCAN+rVV10 is typically 20 to 30% too narrow, by our tests."], "values": {"net_doping_per_cm3": [1e+18, 1e+19, 1e+20, 1e+21], "seebeck_coefficient_microvolt_per_K": {"300 K": [439, 247, 91, 23], "600 K": [536, 340, 160, 48], "900 K": [594, 401, 213, 75]}, "seebeck_coefficient_with_scattering_by_density_of_states_microvolt_per_K": {"300 K": [380, 191, 47, -17], "600 K": [472, 276, 98, -21], "900 K": [527, 330, 142, -7]}, "seebeck_coefficient_by_axis_microvolt_per_K": {"a": {"300 K": [449, 256, 102, 33], "600 K": [556, 360, 181, 66], "900 K": [617, 427, 240, 98]}, "c": {"300 K": [436, 243, 86, 15], "600 K": [528, 331, 150, 33], "900 K": [583, 388, 199, 58]}}, "conductivity_over_relaxation_time_1e18_per_ohm_m_s": {"300 K": [0.054, 0.53, 4.5, 23], "600 K": [0.045, 0.44, 3.9, 21], "900 K": [0.036, 0.35, 3.2, 18]}, "conductivity_over_relaxation_time_by_axis_1e18_per_ohm_m_s": {"a": {"300 K": [0.022, 0.21, 2.0, 16], "600 K": [0.02, 0.2, 1.9, 14], "900 K": [0.018, 0.18, 1.7, 12]}, "c": {"300 K": [0.12, 1.2, 9.5, 38], "600 K": [0.094, 0.93, 8.0, 35], "900 K": [0.072, 0.71, 6.3, 30]}}, "undoped_seebeck_coefficient_microvolt_per_K": {"900 K": 105}, "undoped_seebeck_coefficient_with_scattering_by_density_of_states_microvolt_per_K": {"900 K": 550}, "undoped_seebeck_coefficient_by_axis_microvolt_per_K": {"a": {"900 K": -159}, "c": {"900 K": 321}}, "undoped_conductivity_over_relaxation_time_1e18_per_ohm_m_s": {"900 K": 0.0032}, "undoped_conductivity_over_relaxation_time_by_axis_1e18_per_ohm_m_s": {"a": {"900 K": 0.0022}, "c": {"900 K": 0.0053}}, "undoped_carriers_of_each_sign_per_cm3": {"900 K": 5.3e+16}, "fermi_level_below_the_valence_band_top_eV": {"300 K": [-0.07, 0.0, 0.1, 0.36], "600 K": [-0.2, -0.08, 0.07, 0.33], "900 K": [-0.36, -0.18, 0.02, 0.3]}, "conductivity_mass_in_electron_masses": {"300 K": [0.52, 0.53, 0.62, 1.2], "600 K": [0.63, 0.64, 0.71, 1.3], "900 K": [0.79, 0.8, 0.87, 1.5]}, "seebeck_mass_in_electron_masses": {"300 K": [0.66, 0.66, 0.69, 0.76], "600 K": [0.7, 0.7, 0.72, 0.8], "900 K": [0.75, 0.75, 0.77, 0.87]}, "highest_power_factor_over_relaxation_time_1e10_W_per_m_K2_s": {"300 K": 4.1, "600 K": 10, "900 K": 16}, "doping_at_that_power_factor_per_cm3": {"300 K": 4e+19, "600 K": 1e+20, "900 K": 2e+20}, "seebeck_coefficient_at_that_power_factor_microvolt_per_K": {"300 K": 144, "600 K": 150, "900 K": 159}, "gap_of_these_bands_eV": 1.28}, "structure": {"cell": {"a": 8.846, "c": 22.796}, "sites": [["Sr", "3a", 0, 0, 0], ["Ca", "6c", 0, 0, 0.3331], ["Ca", "18f", 0.0011, 0.3322, 0.1151], ["Sb", "18f", 0.0009, 0.3378, 0.924]], "relaxed_in": "r²SCAN+rVV10", "starting_structure": "a calculated one from the Alexandria database"}, "ground_state": {"method": "r²SCAN+rVV10", "program": "dft", "energy_above_hull_meV_per_atom": 25, "magnetic_order": "none"}, "notes_on_the_results": {"notes": ["The bands have a gap of 1.28 eV, against a gap of 1.33 eV without spin–orbit coupling.", "Within 0.3 eV of their top, the valence bands have maxima at Γ (one valley).", "The undoped values hang on the gap, and the coefficient above all on the assumption that electrons and holes have the same relaxation time. At 900 K they hold only for a perfect crystal, since a real one's defects can outnumber so few carriers. At 300 and 600 K the gap is too wide for the sums to give them."]}, "run_times": {"this_property": ["r²SCAN single point, 2 runs (15 atoms): 9 s (25 k-points) and 18 s (98 k-points) on 4 vCPUs (AMD EPYC).", "r²SCAN single point with band energies, 2 runs (15 atoms, 25 k-points): 10 s (bands at 32 k-points) and 11 s (bands at 44 k-points) on 16 vCPUs (AMD EPYC).", "r²SCAN single point with band energies (15 atoms, 25 k-points, bands at 7 k-points): 12 s on 4 vCPUs (AMD EPYC).", "r²SCAN+SOC single point with band energies, 3 runs (15 atoms, 25 k-points): from 35 s (bands at 18 k-points) to 4.0 min (bands at 151 k-points) on 16 vCPUs (Intel Xeon), summing to 7.2 min.", "BoltzTraP2, band interpolation and Boltzmann transport (15 atoms, 16 bands, 205 irreducible k-points): 4 s on 4 vCPUs (AMD EPYC).", "BoltzTraP2, band interpolation and search for valleys (15 atoms, 16 bands, 205 irreducible k-points): 2 s on 4 vCPUs (AMD EPYC).", "Together these used 2.1 vCPU-hours."]}}